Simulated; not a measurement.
{"film": "amorphous In–Ga–Zn oxide (In:Ga:Zn = 1:1:4)", "defect": "a proton", "series": "Protons in whole cells of amorphous In–Ga–Zn oxides, from film to film", "method": "Plane-wave PAW DFT in our DFT code, at the one k-point (¼, ¼, ¼) and at the film's own fixed lattice. r²SCAN found the structures, with the middle of a smooth cutoff at 330 eV in the searches and then at 540 eV. HSE06, DD-PBE0 and HISS are single points at those structures, at 510 eV. DD-PBE0 has 1/ε∞ = 0.272 of exact exchange, by the film's calculated ε∞, and HISS is a double range-separated hybrid. An even number of electrons was relaxed without spin, and then tested for a lower magnetic state in r²SCAN, but not in the hybrids. \"HSE06, relaxed\" has each structure converged again in HSE06. The search alone was at the k-point (½, ½, ½). A site is named by the metals about its O in the perfect film. The proton was relaxed from three starts on every O, and from more on the lower ones, with no anneal of the film. The hydride was relaxed in holes throughout the cell, and again about the lowest. A minimum or a hop wasn't kept if its atoms that move over 0.5 Å are 20 or more, and form a chain across the cell, and so join their own images. A glass can relax for good when it's disturbed. So at low or limiting minima the defect was undone and the film relaxed, and any gain of over 0.05 eV was added back there, and at each minimum that is nearer to that film than to the first. That test can miss a gain, so a low site may still owe some of its depth to one. It can also find a gain that a form hadn't taken, which puts that form too high. At −1, H was also searched throughout the cell as a hydroxyl beside two electrons that metals trap, mostly by drawing two metals together as the O between them made way. That search was at (¼, ¼, ¼), and passed over any form whose undoing left the glass itself lower. Each such form has its own correction for images. It had no hops, so how fast it arises is unknown. The table's energies are r²SCAN single points at 540 eV on the search's structures. An O's lowest minimum may also be one that the search for hops came upon, and the low sites were searched hardest. The cell's lowest were relaxed again at 540 eV. A linear fit of ours, of the hybrids' energies to interatomic distances, then picked any further minima of charge +1 that a hybrid might put under the lowest, and up to three of those were converged too. One was passed over if it lay in another relaxed film, or if its own or a neighbour's undoing showed a gain in r²SCAN, or by that fit one of over half its depth in a hybrid. No value is the fit's. A formation energy has the Fermi level at the same method's conduction edge, with the atoms at rest, counts O from ½O₂ and H from ½H₂, and has Kumagai and Oba's correction for a charge's images, as the mean over the cell's converged structures at that charge. The level is the Fermi level at which the lowest forms that were found at the two charges tie, wherever they lie in the cell. It's counted from that edge, so one in the gap is negative. Lengths, charges and harmonic wavenumbers are r²SCAN's. In, Ga and Zn count as bonded to O within 2.65, 2.35 and 2.5 Å, and to H within 2.45, 2.2 and 2.25. A bond to O is broken or made if it passes that by 0.15 Å on both sides.", "film's_making": "The film is modelled by 6 cubic, periodic and stoichiometric cells of 156 atoms, with no surface and no hydrogen of their own. A learned potential cooled each from a melt, at 10 K/ps from 1,900 to 700 K, at no pressure. 2 more of this film's cells were dropped for beginning to crystallise. r²SCAN relaxed the cells to zero pressure, though a cube keeps a shear stress of about 1 GPa, and aged them: it put a vacancy (neutral, and +2) or a proton at each O, or a hydride beside each metal atom, relaxed, undid that and relaxed again, and kept any form that was over 0.04 eV lower with no O–O or metal–metal bond. A wider search can still find lower ones. A sputtered or ALD film isn't made so, and its structure may differ.", "known_errors": "In six cells of different compositions, r²SCAN's search for the proton went on with more starts at every O and about 70% more hops, which lowered the lowest site in one, by 0.06 eV. An anneal by a learned potential, of 32 ps at up to 900 K, then led to a deeper site in two, by 0.12 and 0.18 eV (9 and 15% of the long-range barrier), or in all six, by up to 0.5, if changes that span the cell count. None of those cells was of lowered density. Some of a site's depth in a hybrid may be a gain of the film's that r²SCAN lacks. The remaining tests were of defects at single sites in such films. Forms in five compositions were relaxed again in cells eight times as large, in r²SCAN at the lower cutoff and with no new search. Some bare vacancies then gave their electrons to the band, and fell by 0.4 to 1.5 eV (30% of r²SCAN's gap or more), so the small cell can hold forms that a film wouldn't. They were all three neutral ones whose filled level lay within 0.3 eV of the conduction edge, three of 13 from there to 0.7, and seven of nine at +1 within 0.6, but none of 13 deeper forms. With electrons kept at the defect, 39 levels moved by 0.05 eV (root mean square; 4% of that gap), and 81 formation energies by 0.06, but 20 others, in which more than five atoms move over 0.5 Å, by 0.18 (15%). At the same structures, 16 r²SCAN levels differed in VASP by 0.04 eV, and 40 formation energies by 0.07 (root mean squares; 3 and 5% of the gap). From each method's conduction edge, 29 levels lay on average 0.57 eV higher in r²SCAN than in the RPA with G₀W₀'s edge, and 0.40 higher in HSE06 (19 and 14% of G₀W₀'s gap). DD-PBE0's and HISS's differed from the RPA's by 2 and 5% of it (root mean squares), though their gaps are 17% wider. Those tests were made before the hydroxyl was searched at −1. With about twice the starts its energy stayed within 0.05 eV at 17 of 24 sites, fell at six, by up to 0.3 eV (about 25% of r²SCAN's gap), and rose at one, by 0.4. A site then also starts from the whole cell's other minima, which lowered about one in eight, by a median of 0.3 eV and up to 1.2. Others may be missed by as much. In cells eight times as large, 20 forms with two electrons trapped beside one H were relaxed again too. Five of the nine whose filled level lay over r²SCAN's conduction edge or within 0.3 eV of it gave them to the band, but none of 11 deeper ones. With their electrons kept, their levels moved by 0.05 eV (root mean square; 3% of r²SCAN's gap). With the hydroxyl, 13 r²SCAN levels differed in VASP by 0.02 eV (2% of the gap), and 11 lay on average 0.57 eV over the RPA's, HSE06's 0.36 over, DD-PBE0's 0.04 under and HISS's 0.06 over (19, 12, 1 and 2% of G₀W₀'s gap). The correction for images puts its whole charge at the H, which by a model of two point charges lowers its level by about 0.02 eV.", "lab_check": "We found no measured thermodynamic level or formation energy of this defect in an amorphous film, so those and their trends with composition are unchecked. r²SCAN and HSE06 make H a shallow donor in crystalline ZnO, In₂O₃ and β-Ga₂O₃, as H or muonium is observed to be, while DD-PBE0 and HISS put its (+1/−1) level 0.3 eV under β-Ga₂O₃'s conduction edge. In dense amorphous InGaZnO₄ each method makes the lowest H⁺ stabler than the lowest H⁻ up to the conduction edge, in all eight cells, and in HSE06 no neutral atom was stable at any of 58 sites, as measured carriers and muons imply. A hydroxyl beside two trapped electrons, which was searched after that check, is stabler than the cell's lowest H⁺ at the edge in one of them in DD-PBE0 and HISS, and in none in r²SCAN or HSE06. With no bar set, H⁻'s filled level there (at the 50 or so sites where it stood out from the valence band) was on average 27% shallower in HSE06 than a measured state that grows with H but may be OH's, and 3 to 6% deeper in HISS and DD-PBE0. Five of hydrogen's harmonic wavenumbers in crystalline ZnO and In₂O₃ were 5.3% from measured ones in r²SCAN (root mean square, with the stretches' anharmonicity taken out), which just misses our bar of 5%. HSE06's gap of amorphous InGaZnO₄ is 21% under measured ones, and DD-PBE0's and HISS's are 8 to 9% over.", "cell": {"name": "cell 1", "atoms": "In12 Ga12 Zn48 O84", "side_Å": 12.49, "film's_density_g/cm³": 5.7, "defects_per_cm³": "5e+20"}, "table_in_r²SCAN": {"columns": "the O and its metals; and at its lowest minimum, H's distances to that O and to the next in Å, the furthest move of an atom of the film in Å, and the energy. Energies are in eV, over the table's lowest.", "rows": ["72 GaZn3 0.993 1.84 1.4 0.97", "73 InZn3 0.986 1.98 1.9 0.49", "74 GaZn3 0.986 1.92 0.7 0.79", "75 Zn4 0.976 2.10 1.0 0.81", "76 InZn3 0.978 2.10 0.7 0.73", "77 InGaZn2 1.007 1.64 0.6 0.86", "78 InGaZn 0.968 2.75 0.2 0.58", "79 InGaZn2 0.967 2.62 0.7 0.55", "80 InGaZn 1.011 1.59 0.3 0.63", "81 GaZn2 1.003 1.57 0.8 0.64", "82 InGaZn2 0.984 2.11 1.5 1.11", "83 Ga2Zn 1.036 1.56 0.3 0.84", "84 GaZn3 0.973 2.08 0.9 0.91", "85 GaZn2 0.984 1.76 0.3 0.67", "86 InZn3 0.995 1.75 0.6 1.09", "87 Zn4 0.982 1.75 1.0 1.00", "88 InZn3 1.009 1.63 0.7 0.49", "89 Zn4 0.991 1.77 0.7 1.04", "90 InZn3 0.984 1.71 0.7 0.77", "91 InZn3 1.008 1.64 1.0 0.56", "92 InZn3 0.975 1.98 1.5 0.29", "93 GaZn3 1.014 1.60 0.9 0.96", "94 Ga2Zn 1.014 1.61 0.8 0.62", "95 In2Zn2 0.972 2.60 1.0 1.15", "96 InZn2 0.999 1.68 0.3 0.22", "97 InZn3 0.974 2.09 0.8 0.41", "98 GaZn3 0.978 2.03 2.1 0.60", "99 Zn4 0.996 1.76 0.6 1.08", "100 GaZn3 1.017 1.72 0.9 1.30", "101 In3Ga 0.988 1.76 0.7 1.01", "102 In2Zn 0.984 1.98 0.7 0.47", "103 Zn4 0.974 2.18 1.1 0.78", "104 Ga2Zn 0.992 1.74 0.7 0.54", "105 In2Zn2 0.989 2.00 0.5 0.59", "106 InZn3 0.984 2.00 1.1 0.45", "107 GaZn3 0.987 1.75 1.0 0.54", "108 Zn4 1.029 1.54 0.7 0.58", "109 GaZn3 0.985 1.80 0.9 1.06", "110 GaZn2 1.032 1.52 0.4 0.74", "111 GaZn2 1.010 1.62 1.2 0.20", "112 GaZn3 0.992 1.83 0.9 1.00", "113 In3Zn 0.989 1.75 0.3 0.93", "114 InZn2 0.973 2.29 0.2 0.45", "115 InZn3 0.978 1.79 0.7 0.00", "116 In3Zn 0.984 1.86 0.8 0.46", "117 InGaZn2 1.050 1.49 1.1 0.34", "118 InGaZn2 1.026 1.52 0.9 0.70", "119 InZn3 1.004 1.59 0.8 0.52", "120 Zn4 1.003 1.61 1.3 0.31", "121 GaZn3 1.012 1.61 0.4 0.26", "122 GaZn3 0.995 1.76 0.7 1.70", "123 In2Zn 0.969 2.38 0.3 1.12", "124 In2Ga 1.004 1.62 1.4 0.03", "125 GaZn3 0.974 2.09 0.6 1.10", "126 InZn3 0.974 2.21 0.9 0.38", "127 GaZn3 1.000 1.72 0.7 1.00", "128 InGaZn 0.976 2.35 0.7 0.71", "129 InGaZn 0.977 1.90 0.9 0.28", "130 Ga2Zn2 1.006 1.66 0.8 1.05", "131 Zn4 0.969 2.59 1.3 0.68", "132 GaZn2 1.019 1.56 0.3 0.47", "133 Zn4 0.976 2.06 1.0 0.60", "134 InGaZn 0.976 2.40 0.3 0.80", "135 GaZn3 0.994 1.80 0.8 1.00", "136 GaZn2 1.017 1.58 0.7 0.60", "137 Zn4 1.010 1.55 0.8 0.69", "138 InZn3 0.980 2.07 0.9 0.60", "139 GaZn3 0.988 1.78 1.0 0.61", "140 In2Ga 0.970 2.70 0.3 0.90", "141 InGaZn 0.984 1.81 0.8 0.22", "142 InZn3 0.968 2.43 0.7 0.69", "143 InGaZn 0.969 2.70 0.2 1.06", "144 InZn3 0.981 1.97 1.1 0.48", "145 In2Zn2 0.977 2.22 0.5 1.02", "146 Ga2Zn 1.053 1.50 0.9 0.69", "147 In2Zn 0.971 2.30 1.0 0.62", "148 In2Zn2 0.984 1.92 0.6 0.65", "149 InZn3 0.979 1.84 0.6 0.66", "150 GaZn3 0.984 1.91 1.1 1.22", "151 In2Zn2 1.011 1.67 0.5 0.63", "152 GaZn3 0.970 2.60 0.9 0.83", "153 Zn4 0.982 2.01 0.8 0.94", "154 InGaZn 0.969 2.03 0.9 0.34", "155 InZn2 0.979 2.08 1.1 0.29"], "mean_eV": 0.7, "standard_deviation_eV": 0.3, "mean_by_metals_eV": {"InZn2": "0.32 at 3 sites", "InZn3": "0.54 at 16 sites", "GaZn2": "0.55 at 6 sites", "InGaZn": "0.58 at 8 sites", "Ga2Zn": "0.67 at 4 sites", "InGaZn2": "0.71 at 5 sites", "In2Zn": "0.74 at 3 sites", "Zn4": "0.77 at 11 sites", "In2Zn2": "0.81 at 5 sites", "GaZn3": "0.93 at 17 sites"}}, "cell's_gap_eV": {"r²SCAN": 1.2, "HSE06": 2.38, "DD-PBE0": 3.29, "HISS": 3.28, "HSE06, relaxed": 2.43}, "lowest_at_charge_+1": [{"site": "O 115 (InZn3)", "its_metals_in_the_perfect_film_(and_how_many_O_each_has)": "Zn at 1.97 Å (4 O), Zn at 1.98 Å (4 O), In at 2.08 Å (5 O), Zn at 2.20 Å (5 O)", "hydrogen_is": "a hydroxyl", "hydrogen": [{"nearest_O_Å": 0.978, "next_O_Å": 1.78, "between_those_O_Å": 2.73, "nearest_O's_metals": "Zn at 2.01 Å (4 O), In at 2.19 Å (6 O), Zn at 2.27 Å (5 O)", "Bader_charge_e": 0.6}], "H's_wavenumbers_cm⁻¹": [3424, 1032, 849], "film's_change": {"furthest_move": "Zn by 0.67 Å", "move_over_0.5_Å": "1 Zn and 1 O", "bonds_broken": "1 Zn–O", "bonds_made": "1 In–O and 1 Zn–O"}, "atoms_within_3.5_Å_xyz": "H 0.00 0.00 0.00; O -0.06 -0.79 -0.58; O -0.45 1.25 1.19; Zn -2.14 0.93 0.12; Ga 0.43 0.19 2.49; O 1.59 -1.00 1.76; In 1.78 -0.77 -1.77; Zn -1.64 -2.01 -0.40; O 1.71 1.34 -1.51; Zn 0.83 -2.44 0.69; O -1.81 1.98 -1.47; O -3.08 -0.80 -0.24; In 0.13 2.56 -1.97; O -1.12 -2.79 1.27; In 0.53 3.11 1.25", "formation_energy_eV": {"r²SCAN": -1.08, "HSE06": -0.91, "DD-PBE0": -0.54, "HISS": -0.65, "HSE06, relaxed": -0.88}}, {"site": "O 124 (In2Ga)", "its_metals_in_the_perfect_film_(and_how_many_O_each_has)": "Ga at 1.82 Å (4 O), In at 2.11 Å (5 O), In at 2.19 Å (6 O)", "hydrogen_is": "a hydroxyl", "hydrogen": [{"nearest_O_Å": 1.004, "next_O_Å": 1.62, "between_those_O_Å": 2.63, "nearest_O's_metals": "Ga at 1.85 Å (4 O), In at 2.20 Å (6 O)", "Bader_charge_e": 0.63}], "H's_wavenumbers_cm⁻¹": [2926, 1236, 942], "film's_change": {"furthest_move": "In by 1.45 Å", "move_over_0.5_Å": "1 In, 1 Zn and 1 O", "bonds_broken": "3 In–O", "bonds_made": "2 In–O and 1 Zn–O"}, "atoms_within_3.5_Å_xyz": "H 0.00 0.00 0.00; O 0.69 0.10 0.73; O -1.01 -0.20 -1.25; Ga 2.23 0.72 -0.07; O -1.85 0.03 1.79; In -2.36 -1.15 -0.09; In -0.02 0.91 2.64; O 1.64 2.45 -0.60; Zn -1.90 1.36 -1.95; Zn -0.66 -1.62 -2.55; O 0.27 -2.88 -1.11; O 2.89 -0.64 -1.15; Zn -0.30 3.17 0.12; O -2.05 2.59 -0.50", "formation_energy_eV": {"r²SCAN": -1.05, "HSE06": -0.83, "DD-PBE0": -0.44, "HISS": -0.44, "HSE06, relaxed": -0.81}}], "lowest_H⁻_at_charge_−1,_from_144_starts": [{"hydrogen_is": "H on metal", "hydrogen": [{"nearest_O_Å": 2.536, "its_metals": "Zn at 1.59 Å (3 O), Zn at 2.25 Å (4 O)", "Bader_charge_e": -0.41}], "H's_wavenumbers_cm⁻¹": [1544, 700, 524], "film's_change": {"furthest_move": "O by 1.06 Å", "move_over_0.5_Å": "1 O and 1 Zn", "bonds_broken": "1 Zn–O", "bonds_made": "1 Zn–O"}, "atoms_within_3.5_Å_xyz": "H 0.00 0.00 0.00; Zn -0.49 1.43 0.50; Zn -0.20 -0.63 -2.14; Zn 2.10 1.17 -0.77; O 0.66 1.16 -2.15; O 2.47 0.60 1.08; O -2.49 1.12 0.94; Zn 2.32 -1.33 1.14; O -1.14 -1.01 2.61; O -0.80 -2.45 -1.67; O 2.19 -2.20 -0.59; O -1.19 2.96 -0.63; O 0.36 2.70 1.83; Zn 0.61 -3.25 -0.54; Zn -1.24 2.07 -2.39", "formation_energy_eV": {"r²SCAN": 0.96, "HSE06": 0.86, "DD-PBE0": 0.47, "HISS": 0.52, "HSE06, relaxed": 0.83}}, {"hydrogen_is": "H on metal", "hydrogen": [{"nearest_O_Å": 2.613, "its_metals": "Zn at 1.62 Å (4 O), Zn at 1.93 Å (4 O)", "Bader_charge_e": -0.44}], "H's_wavenumbers_cm⁻¹": [1547, 879, 619], "film's_change": {"furthest_move": "O by 0.42 Å"}, "atoms_within_3.5_Å_xyz": "H 0.00 0.00 0.00; Zn 0.07 -1.26 1.02; Zn 0.64 -0.90 -1.58; Zn 1.53 1.62 1.36; O 1.05 1.12 -2.12; O 0.71 -2.54 -0.42; O -1.35 -1.17 -2.02; Zn -2.57 -0.73 -0.49; O 0.03 2.64 0.76; O 2.17 -0.18 1.71; O -1.89 -2.19 0.65; O -0.63 0.77 2.91; O -2.89 0.70 0.83; In 0.44 2.89 -1.20; In -1.68 2.20 1.80; O 0.22 -1.89 2.89; Zn -1.51 0.46 -3.11", "formation_energy_eV": {"r²SCAN": 0.96, "HSE06": 0.79, "DD-PBE0": 0.39, "HISS": 0.39, "HSE06, relaxed": 0.76}}], "level_(+1/−1)_with_H⁻_alone_at_−1,_from_the_conduction_edge_eV": {"r²SCAN": 1.02, "HSE06": 0.85, "DD-PBE0": 0.47, "HISS": 0.52, "HSE06, relaxed": 0.82}, "methods_agree_on_its_sign": true, "lowest_hydroxyls_beside_two_trapped_electrons_at_charge_−1,_from_405_starts": [{"hydrogen_is": "a hydroxyl", "hydrogen": [{"nearest_O_Å": 0.979, "next_O_Å": 2.08, "between_those_O_Å": 3.04, "nearest_O's_metals": "Zn at 2.05 Å (4 O), Zn at 2.10 Å (5 O), Zn at 2.12 Å (5 O)", "Bader_charge_e": 0.61}], "trapped_electrons": {"of_the_highest_filled_level": "In with 3 O has 25% (and gains 0.77 e), Zn with 4 O has 14% (and gains 0.22 e)", "closest_of_those_metals": "In–Zn at 2.77 Å, against 5.18 in the perfect film"}, "H's_wavenumbers_cm⁻¹": [3490, 918, 826], "film's_change": {"furthest_move": "In by 2.11 Å", "move_over_0.5_Å": "1 In", "bonds_broken": "1 In–O"}, "atoms_within_3.5_Å_xyz": "H 0.00 0.00 0.00; O 0.45 -0.60 -0.63; O -0.71 0.90 1.74; Zn 2.52 -0.85 -0.24; Zn 0.10 -2.61 -0.54; Zn 1.06 0.15 -2.50; Zn 0.83 0.22 2.59; O 2.44 0.24 1.39; Zn -2.14 -0.96 -1.71; O -0.99 -0.30 -3.09; O -1.91 -2.61 -0.65; O 1.43 2.88 0.93; In -0.66 3.00 1.37; O -1.44 3.07 -0.71", "formation_energy_eV": {"r²SCAN": 0.23, "HSE06": 0.02, "DD-PBE0": -0.34, "HISS": -0.12, "HSE06, relaxed": -0.01}, "notes": ["Here, in r²SCAN, the highest filled level lies over the conduction edge or within 0.3 eV of it, so in a larger cell the band may take its electrons."]}, {"hydrogen_is": "a hydroxyl", "hydrogen": [{"nearest_O_Å": 0.967, "next_O_Å": 2.09, "between_those_O_Å": 3.05, "nearest_O's_metals": "Zn at 1.98 Å (4 O), Zn at 2.05 Å (5 O)", "Bader_charge_e": 0.56}], "trapped_electrons": {"of_the_highest_filled_level": "In with 4 O has 23% (and gains 0.76 e), Zn with 3 O has 16% (and gains 0.29 e)", "closest_of_those_metals": "In–Zn at 2.56 Å, against 2.91 in the perfect film"}, "H's_wavenumbers_cm⁻¹": [3676, 979, 513], "film's_change": {"furthest_move": "O by 1.60 Å", "move_over_0.5_Å": "1 O", "bonds_broken": "1 In–O and 1 Zn–O", "bonds_made": "1 Zn–O"}, "atoms_within_3.5_Å_xyz": "H 0.00 0.00 0.00; O -0.61 0.31 -0.68; O 1.33 -0.82 1.39; Zn -2.48 0.15 0.13; Zn 0.14 1.64 -1.95; In 1.42 1.64 1.50; Zn -0.22 -1.96 1.79; O -1.79 -0.91 1.88; Ga 2.63 -0.89 0.12; Zn -1.07 2.06 1.91; O 2.48 -0.52 -1.67; Zn 0.89 -0.73 -2.94; O 3.30 0.84 0.56; O -0.61 0.42 -3.42", "formation_energy_eV": {"r²SCAN": 0.41, "HSE06": 0.14, "DD-PBE0": -0.24, "HISS": -0.14, "HSE06, relaxed": 0.11}, "notes": ["Here, in r²SCAN, the highest filled level lies over the conduction edge or within 0.3 eV of it, so in a larger cell the band may take its electrons."]}], "that_level_with_the_lower_of_H⁻_and_a_hydroxyl_beside_two_trapped_electrons_eV": {"r²SCAN": 0.66, "HSE06": 0.46, "DD-PBE0": 0.1, "HISS": 0.25, "HSE06, relaxed": 0.43}, "methods_agree_on_that_one's_sign": true, "note_on_it": "In r²SCAN it rests on a shallow trap, whose electrons the band may take in a larger cell.", "notes": ["The defect was undone at 50 minima of charge +1, and the film gained under 0.05 eV at each."], "run_times": ["rough r²SCAN relaxations of a search, in our DFT code, 49 runs (157 atoms): 134 to 599 s each on 8 vCPUs (AMD EPYC, Intel Xeon).", "r²SCAN single points at the search's sites, with the search for lower states, in our DFT code, 4 runs (157 atoms): 61 to 107 s each on one H200.", "rough r²SCAN relaxations of a search, in our DFT code, 20 runs (156 to 157 atoms): 11 to 73 s each on one H200.", "r²SCAN relaxation and single point, in our DFT code, 8 runs (156 to 157 atoms): 13 to 17 s each on one H200.", "single points in HSE06, DD-PBE0, HISS, with the search for lower states, in our DFT code, 16 runs (156 to 157 atoms): 35 to 64 s each on one H200.", "HSE06 relaxation and single point, in our DFT code, 8 runs (156 to 157 atoms): 19 to 28 s each on one H200.", "single points in r²SCAN, HSE06, DD-PBE0, HISS, with the search for lower states, in our DFT code (156 atoms): 98 s on one H200.", "single points in HSE06, with the search for lower states, in our DFT code (156 atoms): 32 s on one H200.", "the whole cell's rough r²SCAN force constants, by finite differences, in our DFT code, 12 runs (157 atoms): 105 to 158 s each on one H200.", "the whole cell's rough r²SCAN force constants, by finite differences, in our DFT code, 9 runs (157 atoms): 123 to 180 s each on one H100.", "r²SCAN saddle search and single point, in our DFT code, 9 runs (157 atoms): 12 to 21 s each on one H200.", "HSE06 saddle search and single point, in our DFT code, 7 runs (157 atoms): 25 to 60 s each on one H200.", "HSE06 saddle search and single point, in our DFT code, 6 runs (157 atoms): 25 to 39 s each on one H100.", "single points in HSE06, DD-PBE0, HISS, with the search for lower states, in our DFT code, 8 runs (157 atoms): 36 to 54 s each on one H100.", "the molecule H₂ in each method, in our DFT code (2 atoms): 51 s on one H200.", "r²SCAN saddle search and single point, in our DFT code, 7 runs (157 atoms): 226 to 853 s each on 8 vCPUs (Intel Xeon).", "r²SCAN force constants by finite differences, in our DFT code, 7 runs (157 atoms): 11 to 23 s each on one H200.", "rough r²SCAN relaxations of a search, in our DFT code, 107 runs (156 to 157 atoms): 254 to 3,533 s each on 4 vCPUs (AMD EPYC, Intel Xeon).", "r²SCAN relaxation and single point, in our DFT code, 2 runs (157 atoms): 603 to 689 s each on 8 vCPUs (Intel Xeon).", "single points in HSE06, DD-PBE0, HISS, with the search for lower states, in our DFT code, 2 runs (157 atoms): 749 to 755 s each on 16 vCPUs (AMD EPYC).", "HSE06 relaxation and single point, in our DFT code, 2 runs (157 atoms): 522 to 537 s each on 16 vCPUs (Intel Xeon).", "r²SCAN force constants by finite differences, in our DFT code, 2 runs (157 atoms): 273 to 1,035 s each on 8 vCPUs (AMD EPYC, Intel Xeon)."]}